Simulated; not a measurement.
{"formula": "ScAu2Al2", "space_group": "P4/nmm", "property": "plasma frequency and Fermi velocity", "method": {"name": "r²SCAN", "program": "The DFT code and BoltzTraP2 26.3.1", "known_error": "In our tests on 28 metals, its plasma frequencies missed the measured ones by 13% in the median and were mostly too high, most of all in the magnets Fe and FeSn, at 1.7 and 2.6 times the measured."}, "notes": ["BoltzTraP2 interpolated the bands from 1768 irreducible k-points. The sums over the Fermi surface are at 300 K, without spin–orbit coupling. The plasma frequency is Drude's, unscreened. All electrons are taken to have one mean free path λ, which isn't calculated. Correlations that make electrons heavier are left out."], "structure": {"origin_choice": 2, "cell": {"a": 4.179, "c": 10.615}, "sites": [["Sc", "2c", 0.25, 0.25, 0.2498], ["Au", "2a", 0.75, 0.25, 0], ["Au", "2c", 0.25, 0.25, 0.6372], ["Al", "2b", 0.75, 0.25, 0.5], ["Al", "2c", 0.25, 0.25, 0.864]], "relaxed_in": "r²SCAN", "starting_structure": "a calculated one from the Alexandria database"}, "values": {"plasma_frequency_eV": 5.34, "rms_fermi_velocity_1e5_m_per_s": 6.53, "resistivity_times_mean_free_path_1e-16_ohm_m2": 11.9, "lowest_plasma_frequency_eV": 4.62, "highest_plasma_frequency_eV": 5.66, "resistivity_times_mean_free_path_along_best_axis_1e-16_ohm_m2": 10.7, "resistivity_times_mean_free_path_along_worst_axis_1e-16_ohm_m2": 15.3}, "ground_state": {"method": "r²SCAN", "program": "dft", "energy_above_hull_meV_per_atom": 82, "magnetic_order": "none"}, "notes_on_the_results": {"notes": ["The plasma frequency is 5.66 eV in the ab plane and 4.62 along c, with a root mean square of 5.34. On their own k-mesh, these sums have 0.47 states per eV and atom at the Fermi level.", "The resistivity times λ is 10.7 × 10⁻¹⁶ Ω m² in the ab plane and 15.3 along c, with a harmonic mean of 11.9."]}, "run_times": {"this_property": ["r²SCAN single point with band energies (10 atoms, 256 k-points, bands at 50 k-points): 19 s on 4 vCPUs (Intel Xeon).", "r²SCAN single point with band energies, 9 runs (10 atoms, 256 k-points): from 5 s (bands at 276 k-points) to 37 s (bands at 884 k-points) on 16 vCPUs, summing to 2.4 min.", "BoltzTraP2, band interpolation and Boltzmann transport, 5 runs (10 atoms): from 7 s (6 bands, 50 irreducible k-points) to 35 s (7 bands, 1,768 irreducible k-points) on 4 vCPUs (AMD EPYC), summing to 68 s.", "Together these used 44 vCPU-minutes."]}}